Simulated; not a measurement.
{"formula": "Sn2O3", "space_group": "R-3", "property": "point defect", "of": {"defect": "S on O's site"}, "method": {"name": "HSE06 supercell at one k-point, with the atoms held where r²SCAN+rVV10 left them after a search in PBEsol, and corrected for its size", "program": "VASP 6.6.1, with our DFT code for the band gap and the permittivities, and pydefect 0.10.1 for the correction", "known_error": "This sort of defect wasn't checked systematically, but donors' levels deeper than 0.1 eV were 0.3 eV from measured ones on average, and anion vacancies' 0.5 eV; it binds localised holes less deeply than our study in r²SCAN, by up to 2 eV in the widest gaps."}, "notes": ["Charges from +2 to −4 were calculated, in a supercell of 60 atoms whose images lie 10.6 Å apart. There, at one mean-value k-point, away from Γ, VASP relaxed 25 defect structures with PBEsol, and then, with r²SCAN+rVV10, the best at each charge that the defect held. A relaxation stops, often at its first step in the second functional, once it is predicted to gain under 4 meV more in the first or 8 meV in the second, and that gain is counted. One that runs out of steps may have up to 50 meV left. The size correction (after Kumagai and Oba) uses a static permittivity of 7.6 to 10.1 by axis.", "VASP then ran HSE06 on six of the defect's structures and on the perfect cell, with the atoms held. Those are the states that were stable in r²SCAN or might become so, and the hybrid hasn't tested any other charge. The valence-band top is the perfect cell's highest level, moved by r²SCAN's step from its k-point to the true top, and the gap of 3.2 eV is HSE06's by our DFT code. These values leave out spin–orbit coupling, which hardly changes the ground state's gap.", "An electron that might trap itself beside it wasn't sought. Only the nearest neighbours are listed, so longer bonds may be left out.", "The remaining notes are on the crystal's structure and ground state.", "The gap in r²SCAN+rVV10 is typically 20 to 30% too narrow, by our tests."], "caution": "Some of these results are doubtful; see the notes after them.", "structure": {"cell": {"a": 5.314, "c": 20.602}, "sites": [["Sn", "6c", 0, 0, 0.1072], ["Sn", "6c", 0, 0, 0.3331], ["O", "18f", 0.0009, 0.3472, 0.0541]], "relaxed_in": "r²SCAN+rVV10", "starting_structure": "a calculated one from the Open Quantum Materials Database"}, "values": {"host_band_gap_eV": 3.21, "stable_charges": [0, -2], "transition_levels": [{"charges": "0/-2", "above_valence_band_eV": 2.75, "below_conduction_band_eV": 0.47}]}, "ground_state": {"method": "r²SCAN+rVV10", "program": "our DFT code", "energy_above_hull_meV_per_atom": 85, "magnetic_order": "none"}, "notes_on_the_results": {"notes": ["As the Fermi level rises through the gap, the defect's charge goes from 0 to −2. (0/−2) lies 2.75 eV above the valence-band top and 0.47 eV below the conduction-band bottom. It takes more than one electron at once (negative U), and there the charge −1 lies 0.53 eV higher. No positive state was found to be stable in the gap (though the crossing (+1/0) lies only 0.05 eV inside the valence band).", "Counting from the valence-band top, the study from r²SCAN+rVV10's energies, in the same gap, has (+1/0) at 0.22 eV; (0/−2) at 2.57 eV. That study's energy at a charge of +1 isn't plain r²SCAN's, whose self-interaction tends to spread a carrier. The trapped hole's energy is taken from its orbital, as calculated in the same structure without that carrier.", "At a charge of 0, it has 3 Sn at 2.49 to 2.63 Å, where O had 3 Sn at 2.06 to 2.14 Å, and lies 0.8 Å off the site. At a charge of −2, it has 2 Sn at 2.44 to 2.69 Å, where O had 3 Sn at 2.06 to 2.14 Å (of which 2 Sn are now 3.22 to 3.55 Å away), and lies 1.8 Å off the site.", "HSE06 often makes so wide a gap too narrow, by a few tenths of an eV or, in the widest, by over 2 eV, so levels may lie further from one edge or both than is given, and one just inside the true gap may be missed.", "The remaining notes are on the crystal's structure and ground state.", "Only estimates put some other structures of this formula higher, so one may still be lower. They rest partly on a stored DFT result in our DFT code's r²SCAN, shifted by a fit to the scale of our DFT code's r²SCAN+rVV10, and partly on a structure that a learned potential relaxed, and DFT didn't."]}, "run_times": {"this_property": ["Our DFT code, r²SCAN single point, 2 runs (10 atoms): 5 s (81 k-points) and 8 s (245 k-points) on 4 vCPUs (Intel Xeon).", "Our DFT code, r²SCAN single point with band energies, 4 runs (10 atoms): from 4 s (128 k-points, bands at 4 k-points) to 9 s (81 k-points, bands at 69 k-points) on 4 vCPUs, summing to 27 s.", "Our DFT code, HSE06 single point with band energies (10 atoms, 81 k-points, bands at 3 k-points): 69 s on 16 vCPUs (AMD EPYC).", "Our DFT code, r²SCAN DFPT Γ-point phonons, permittivity and Born charges with their ground state (10 atoms, 81 k-points, further k-points of its own for the field's response): 35 s on 4 vCPUs (Intel Xeon 6975P-C).", "pydefect, finite-size charge corrections, 43 runs: 2 to 3 s each on 4 vCPUs, summing to 1.7 min.", "Its runs, timed or not, include those on the perfect crystal, and the semilocal search for the defect's structures."]}}